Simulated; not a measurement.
{"kind": "a ferroelectric domain wall's energy and its barrier to moving", "material": "HfO₂", "phase": "the polar orthorhombic phase (Pca2₁), with its long axis a, its polar and spacer layers of oxygen stacked along b, and its polar axis c. Its non-polar parent is taken as the cubic fluorite", "condition": "on its own relaxed lattice", "wall": "180° wall on (010), with the tetragonal pattern reversed and the polar layers in register, which is locally Pbca", "domains": "B is A under the operation (a,b,−c) about a cation's site of the cubic fluorite. The tetragonal pattern is the oxygen columns' alternating shift along a.", "route": "As the wall moves, each oxygen stays within its own tetrahedron of cations. A layer at the wall can shear into the monoclinic phase, which may be lower, and isn't counted as a form of this wall.", "method": "Plane-wave PAW DFT at 0 K, with no applied field and no zero-point energy, in our DFT code, whose builds are named with the runs below. The main method is r²SCAN+rVV10, on whose forces the structures were relaxed. The periodic cell has 132 sites and two walls, and is 55 Å long. Its first two vectors are the single domain's, and its third was free. The two domains were joined at a plane and relaxed, from 1 start. The learned potential PET-MAD then relaxed 15 shaken or shifted copies of one wall, and found no other low form that passed our tests, which bar a sheared one. The step is a climbing elastic band of 11 images, on which one wall moves by 5.02 Å to its next like place, everywhere at once. PET-MAD relaxed 4 starting paths, and DFT 2 of them, with steps that the potential proposed. The barrier counts from the wall's own form, and a band can pass a monoclinic layer that lies lower than its images show. For those starts and steps, a rough term for long-range electric fields was added to the potential. All that was done again in r²SCAN and PBEsol, each from its own relaxed crystal. The values in LDA and HSE06 are single points on the main method's structures, stretched to each one's own lattice, which tend to agree better than separate relaxations would. Our DFT code's energies are on a 4×4×1 k-mesh through Γ, where the relaxations had it shifted, at a cutoff of 540 eV (510 in HSE06). Its search for lower electronic states was on for each of those points, which were closed shells, without spin. A real wall moves far more easily, by small nuclei and with the help of heat.", "numerical_checks": "In a few early wurtzites and PbTiO₃, VASP's wall energies and barriers on the same structures lay within 3% of these. In 19 walls a search three times as wide changed no energy by over 0.1%, and lowered no barrier by over 3.4 mJ/m² (7%). In short cells of 17 wurtzites and PbTiO₃ the RPA's wall energies lay 3 to 14% over r²SCAN's, and its barriers within 9%. In AgI, CuI and CuBr its energies were 25 to 290% higher, and its barriers up to 41%. In nine fluorites its energies lay within 3%, but for the Pbca wall's, which were about 10 mJ/m² (35 to 71%) lower, and its barriers were up to 54% higher. In longer cells GaN's values moved by under 1%, and the energy and barrier of PbTiO₃'s 90° wall by 1.5 and 11%.", "series": ["Domain walls in HfO₂, on its own relaxed lattice, changing the wall", "The 180° wall on (010), with the tetragonal pattern reversed and the polar layers in register, which is locally Pbca, moving so that each oxygen stays within its own tetrahedron of cations, in bulk HfO₂ that is strained across its polar axis, changing the biaxial strain", "The 180° wall on (010), with the tetragonal pattern reversed and the polar layers in register, which is locally Pbca, moving so that each oxygen stays within its own tetrahedron of cations, in bulk HfO₂ that is strained across its polar axis, changing the strain along a", "The 180° wall on (010), with the tetragonal pattern reversed and the polar layers in register, which is locally Pbca, moving so that each oxygen stays within its own tetrahedron of cations, in bulk HfO₂ that is strained across its polar axis, changing the strain along b", "The 180° wall on (010), with the tetragonal pattern reversed and the polar layers in register, which is locally Pbca, moving so that each oxygen stays within its own tetrahedron of cations, in crystals of the fluorite family on their own lattices, changing the crystal"], "lab_check": "No measured wall energy, barrier or binding energy was found for HfO₂ or ZrO₂, so these values are unchecked. Of the first twelve 180° walls calculated in Hf₀.₅Zr₀.₅O₂, the main method's lowest is the one that is locally Pbca, which is the one that has been imaged (PMC8814215). That is a weak test, since earlier calculations agree. A preprint's line scans find more La at two of HfO₂'s walls than in the domains (arXiv:2603.15041), and our mark, set beforehand, was that La paired with a vacancy binds by over 0.05 eV at more than half of the walls. It does so at four of the six that were calculated, one of them by only 0.07 eV, and the other two give no binding, since the vacancy hops. That too is weak, as it tests only a sign, and our rule for telling a hop was settled after those runs.", "doubts": ["Some of these results are doubtful; see the notes after them."], "wall_energy_mJ_per_m2": {"r²SCAN+rVV10": -38.5, "r²SCAN": -27.4, "PBEsol": -31.4, "LDA": -39.1, "HSE06": -20.8}, "barrier_to_one_step_mJ_per_m2": {"r²SCAN+rVV10": 607.5, "r²SCAN": 585.8, "PBEsol": 571.3, "LDA": 576.7, "HSE06": 546.4}, "agreement": "The methods agree on the sign of the wall's energy, and span 47% of the largest value. The methods agree on the sign of the barrier, and span 10% of the largest value.", "frame": "The wall lies in the xy plane, with the domain A above it and B below, and a step moves it upwards, so that B grows. From the non-polar parent, A's cations are shifted against its anions towards +x, and B's towards −x, and at a 90° wall both towards +z as well. A row is a line of atoms along x.", "in_r²SCAN+rVV10": {"single_domain": {"lattice_Å": {"a": 5.231, "b": 5.018, "c": 5.043}, "change_of_polarisation_as_the_wall_passes_by_Berry_phases_µC_per_cm2": 108.0}, "expansion_across_the_wall_pm": -3, "offset_of_A's_cation_lattice_from_B's_along_x_and_y_pm": [-9, 0], "rows_across_the_wall": {"columns": "element, height above the wall (Å), shift along x (Å) from the middle of its four cations in the cubic parent", "rows": ["O -7.5 0.575", "O -7.5 0.577", "O -5.0 0.000", "O -5.0 -0.001", "O -2.5 0.600", "O -2.5 0.611", "O 0.0 0.015", "O 0.0 -0.015", "O 2.5 -0.611", "O 2.5 -0.600", "O 5.0 0.001", "O 5.0 0.000", "O 7.5 -0.577", "O 7.5 -0.575"]}, "bonds_and_charges": {"about": "An ion's neighbours are the counter-ions within 1.27 times the mean of its three shortest bonds.", "in_a_domain": {"O": {"least_and_most_Bader_charge": [-1.37, -1.36]}, "Hf": {"ions_by_number_of_neighbours": {"7": 4}, "shortest_mean_longest_bond_Å": [2.028, 2.143, 2.226], "least_and_most_Bader_charge": [2.73, 2.73]}}, "within_2.9_Å_of_the_wall": {"O": {"least_and_most_Bader_charge": [-1.37, -1.36]}, "Hf": {"ions_by_number_of_neighbours": {"7": 4}, "shortest_mean_longest_bond_Å": [2.03, 2.142, 2.209], "least_and_most_Bader_charge": [2.73, 2.73]}}, "the_same_at_the_top_of_the_step": {"O": {"least_and_most_Bader_charge": [-1.38, -1.34]}, "Hf": {"ions_by_number_of_neighbours": {"7": 2, "8": 2}, "shortest_mean_longest_bond_Å": [2.03, 2.18, 2.543], "least_and_most_Bader_charge": [2.72, 2.76]}}}, "step": {"wall's_area_in_the_cell_Å2": 26.4, "images'_energies_meV": [0, 51, 331, 767, 1000, 633, 256, 576, 1000, 758, 314, 44, 0], "share_of_the_step's_dipole_by_formal_charges": [0.0, 0.03, 0.12, 0.23, 0.37, 0.49, 0.5, 0.51, 0.63, 0.77, 0.89, 0.98, 1.0], "furthest_move": "O, by 1.78 Å", "order": "The cell's 2 moving rows go one after another.", "field_that_would_tilt_every_image_below_the_start_to_first_order_MV_per_cm": 37.0}}, "in_r²SCAN": {"lattice_Å": {"a": 5.246, "b": 5.03, "c": 5.059}, "change_of_polarisation_as_the_wall_passes_by_Berry_phases_µC_per_cm2": 104.2}, "in_PBEsol": {"lattice_Å": {"a": 5.228, "b": 5.018, "c": 5.042}, "change_of_polarisation_as_the_wall_passes_by_Berry_phases_µC_per_cm2": 108.7}, "beyond_DFT": {"about": "Single points in a shorter cell, of 60 atoms, on the main method's structures and lattice. The RPA is on r²SCAN's orbitals, at 570 eV with a screening cutoff of 400 eV, and its convergence wasn't tested. Our DFT code warned of nothing.", "wall_energy_and_barrier_mJ_per_m2": {"RPA": [-41, 578], "r²SCAN": [-30, 585]}}, "band_edges": {"about": "On the k-mesh, with the potentials lined up in the middles of the domains.", "r²SCAN+rVV10": {"gap_of_a_single_domain_eV": 4.982, "gap_of_the_cell_with_walls_eV": 4.893, "shifts_of_its_valence_and_conduction_edges_eV": [-0.01, -0.1]}, "HSE06": {"gap_of_a_single_domain_eV": 6.115, "gap_of_the_cell_with_walls_eV": 6.024, "shifts_of_its_valence_and_conduction_edges_eV": [-0.01, -0.1]}}, "structure_in_r²SCAN+rVV10": {"about": "The atoms within 5.5 Å of the plane where the domains were joined, in Å.", "cell": [[5.043, 0.0, 0.0], [0.0, 5.231, 0.0], [0.0, 0.0, 55.132]], "atoms": ["O 1.307 1.382 -4.797", "O 3.828 1.233 -4.797", "O 1.306 4.000 -5.215", "O 3.827 3.846 -5.215", "Hf 0.048 2.790 -3.842", "Hf 2.570 -0.175 -3.842", "O 1.898 0.667 -2.114", "O 4.420 1.949 -2.114", "O 1.909 3.284 -2.884", "O 4.431 4.562 -2.884", "Hf 0.027 0.180 -1.155", "Hf 2.548 2.436 -1.155", "O 1.278 1.367 0.225", "O 3.800 1.248 0.225", "O 1.249 3.864 -0.228", "O 3.771 3.983 -0.228", "Hf -0.021 2.795 1.152", "Hf 2.501 -0.180 1.152", "O 0.619 1.946 2.881", "O 3.140 0.669 2.881", "O 0.629 4.564 2.110", "O 3.151 3.282 2.110", "Hf -0.042 0.174 3.839", "Hf 2.479 2.441 3.839", "O 1.222 1.231 5.211", "O 3.743 1.385 5.211", "O 1.221 3.849 4.794", "O 3.742 3.998 4.794"]}, "notes_on_the_results": {"doubts": ["In PBEsol: The band passes a form that lies at least 26 meV below both its ends (3% of its height), which the values leave out."]}, "run_times": ["r²SCAN+rVV10 relaxation of the unit cell in our DFT code, with starts or steps proposed by the learned potential PET-MAD, and its Berry phases (12 atoms): 73 s on 8 vCPUs (AMD EPYC).", "r²SCAN+rVV10 relaxations and elastic bands of a clean wall in our DFT code, with starts or steps proposed by the learned potential PET-MAD (132 atoms): 10,626 s on 16 vCPUs (AMD EPYC).", "r²SCAN+rVV10 relaxations and elastic bands of a clean wall in our DFT code, with starts or steps proposed by the learned potential PET-MAD and a rough term for long-range fields, 2 runs (60 to 132 atoms): 2,217 to 7,963 s each on 16 vCPUs (AMD EPYC).", "r²SCAN+rVV10 single points in our DFT code, with a search for lower electronic states (132 atoms): 1,374 s on 16 vCPUs (Intel Xeon).", "LDA relaxation of the unit cell in our DFT code, with starts or steps proposed by the learned potential PET-MAD, and its Berry phases (12 atoms): 55 s on 8 vCPUs (AMD EPYC).", "LDA single points in our DFT code, with a search for lower electronic states (132 atoms): 842 s on 16 vCPUs (Intel Xeon).", "HSE06 relaxation of the unit cell in our DFT code, with starts or steps proposed by the learned potential PET-MAD (12 atoms): 63 s on 8 vCPUs (AMD EPYC).", "HSE06 single points in our DFT code, with a search for lower electronic states (132 atoms): 166 s on one H100.", "r²SCAN relaxation of the unit cell in our DFT code, with starts or steps proposed by the learned potential PET-MAD, and its Berry phases (12 atoms): 61 s on 8 vCPUs (AMD EPYC).", "r²SCAN relaxations and elastic bands of a clean wall in our DFT code, with starts or steps proposed by the learned potential PET-MAD (132 atoms): 24,037 s on 16 vCPUs (AMD EPYC).", "r²SCAN relaxations and elastic bands of a clean wall in our DFT code, with starts or steps proposed by the learned potential PET-MAD and a rough term for long-range fields (132 atoms): 10,553 s on 16 vCPUs (AMD EPYC).", "r²SCAN single points in our DFT code, with a search for lower electronic states (132 atoms): 1,825 s on 16 vCPUs (AMD EPYC 9755).", "PBEsol relaxation of the unit cell in our DFT code, with starts or steps proposed by the learned potential PET-MAD, and its Berry phases (12 atoms): 63 s on 8 vCPUs (AMD EPYC).", "PBEsol relaxations and elastic bands of a clean wall in our DFT code, with starts or steps proposed by the learned potential PET-MAD (132 atoms): 22,586 s on 16 vCPUs (AMD EPYC).", "PBEsol relaxations and elastic bands of a clean wall in our DFT code, with starts or steps proposed by the learned potential PET-MAD and a rough term for long-range fields (132 atoms): 22,209 s on 16 vCPUs (Intel Xeon).", "PBEsol single points in our DFT code, with a search for lower electronic states (132 atoms): 449 s on 16 vCPUs (Intel Xeon).", "single point with r²SCAN, then the RPA, in our DFT code, 3 runs (60 atoms): 97 to 98 s each on one H200."]}